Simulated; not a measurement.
{"formula": "LuCoC2", "space_group": "Amm2", "property": "relaxed structure and ground state", "method": {"name": "r²SCANh", "program": "dft", "in_general": "The crystal is relaxed with density functional theory in a plane-wave PAW code, using r²SCANh, a hybrid of r²SCAN with a tenth of exact exchange, with spin. DFT starts from a learned potential's guess (PET-MAD or PET-OMat) where that lies near the starting structure, and from the starting structure too where the guess goes far. A few collinear magnetic orders are tried wherever a moment survives, and the relaxation keeps the starting symmetry unless such an order lowers it. All this is at 0 K, for perfectly ordered crystals, without zero-point energy, spin–orbit coupling, a Hubbard U or long-range dispersion forces. Here r²SCAN relaxes each crystal first and searches its magnetic orders. r²SCANh then relaxes it again on a coarser k-mesh, and its energy is corrected to the usual mesh by the change that r²SCAN shows between the two. That leaves an error of about 2 meV per atom in an insulator, and up to 20 in a metal. Where both functionals give a crystal no moments and a gap of over 0.15 eV, and r²SCAN shows that the coarser mesh displaces its structure, that is corrected in the same way.", "caveats": ["The hcp Co that was compared keeps the crystal's symmetry. In our tests in HSE06, a state of its d orbitals with lower symmetry lay up to 0.11 eV per atom below that, though still above fcc Co."]}, "notes": ["r²SCANh began from r²SCAN's result, and ran on a coarser k-mesh. Its energy is corrected to the usual mesh by the change that r²SCAN shows between the two, which in a metal leaves it uncertain by 5 to 20 meV per atom.", "The hcp Co that was compared keeps the crystal's symmetry. In our tests in HSE06, a state of its d orbitals with lower symmetry lay up to 0.11 eV per atom below that, though still above fcc Co."], "values": {"volume_Å3_per_atom": 11.23, "density_g_per_cm3": 9.54, "formation_energy_eV_per_atom": -0.295, "band_gap_eV": 0.0, "magnetic_order": "none"}, "structure": {"cell": {"a": 3.423, "b": 4.426, "c": 5.929}, "sites": [["Lu", "2a", 0, 0, 0], ["Co", "2b", 0.5, 0, 0.3838], ["C", "4e", 0.5, 0.1547, 0.6901]], "relaxed_in": "r²SCANh", "starting_structure": "a calculated one from the Materials Project", "before_relaxation": {"space_group": "Amm2", "cell": {"a": 3.413, "b": 4.445, "c": 5.909}, "sites": [["Lu", "2a", 0, 0, 0], ["Co", "2b", 0.5, 0, 0.3832], ["C", "4e", 0.5, 0.1548, 0.6931]]}}, "notes_on_the_results": {"notes": ["Relaxed LuCoC₂: space group Amm2, 4 atoms in the primitive cell, 11.23 Å³ per atom, 9.54 g/cm³", "Neighbours: Lu has 8 C (4 at 2.56 and 4 at 2.60 Å) and 6 Co (2 at 2.85 and 4 at 2.88 Å). Co has 4 C (2 at 1.91 and 2 at 1.94 Å) and 6 Lu (2 at 2.85 and 4 at 2.88 Å). C has 1 C at 1.37 Å, 2 Co at 1.91 and 1.94 Å and 4 Lu (2 at 2.56 and 2 at 2.60 Å). The shortest Lu–Lu distance is 3.42 Å and Co–Co 3.42 Å.", "Formation energy: −0.295 eV per atom, from hcp Lu (space group P6_3/mmc, ferromagnetic in the lowest state that our search found in r²SCANh, unlike the real metal), ferromagnetic fcc Co (space group Fm-3m; r²SCANh puts this form 136 meV per atom lower than hcp Co) and graphite (space group P6_3/mmc).", "Magnetism: no moments. No lower state with moments came from a search in r²SCAN, or from a start with high spins in r²SCANh.", "r²SCAN had relaxed the crystal to 11.27 Å³ per atom.", "Band gap (r²SCANh): none, so it is a metal."]}, "run_times": {"this_calculation": ["r²SCAN single point, 15 runs: from 6 s (4 atoms, 192 k-points, spin-polarised) to 36 s (4 atoms, 4,500 k-points) on 4 vCPUs, summing to 3.3 min.", "r²SCAN relaxation (4 atoms, 900 k-points, 5 steps): 14 s on 4 vCPUs (AMD EPYC).", "r²SCAN relaxation (4 atoms, 4,500 k-points, 5 steps): 13 s on 16 vCPUs (AMD EPYC).", "r²SCANh single point, 3 runs (4 atoms, 9×9×9 k-mesh): from 51 s to 3.8 min (spin-polarised) on 16 vCPUs, summing to 6.7 min.", "r²SCANh relaxation, 3 runs (4 atoms, 9×9×9 k-mesh): from 6.1 min (7 steps) to 19 min (spin-polarised, 9 steps) on 16 vCPUs, summing to 43 min.", "Together these used 14 vCPU-hours."]}}